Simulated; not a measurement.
{"formula": "FeP3O9", "space_group": "Cc", "property": "magnetic ground state among collinear orders", "method": {"name": "r²SCAN+U (U = 2.5 eV on Fe)", "program": "dft", "known_error": "On oxides and halides with a U in our tests, it told rightly whether a magnet has a net moment or is an antiferromagnet in 158 of 184, missed measured ordered moments by 0.3 μB on average, and gave an order to 10 of 11 that really have none. Its competing phases and elements may have used one too. Put on one zero, their energies agreed within 0.13 meV per atom in nine of ten, but about one magnetic run in fifty ended in another state."}, "notes": ["The moments are spins alone, and a site's is that within a sphere whose radius is about 0.4 of its atom's shortest bond.", "A label such as Fe1 counts that element's sites, in the structure's order.", "In our tests on oxides, the gap in r²SCAN with a U missed measured ones by 0.5 eV on average, and was about as often too wide as too narrow."], "caution": "Some of these results are doubtful; see the notes after them.", "values": {"magnetic_order": "antiferromagnetic", "kind_of_order_is_decided_in_this_method": true, "net_moment_μB_per_formula_unit": 0.0, "site_moments_μB": {"Fe1": [4.11, -4.11], "Fe2": [4.1, -4.1], "Fe3": [4.11, -4.11], "O1": [0.06, -0.06], "O2": [0.06, -0.06], "O3": [0.06, -0.06], "O4": [0.05, -0.05], "O5": [0.06, -0.06], "O6": [0.05, -0.05], "O7": [0.06, -0.06], "O8": [0.06, -0.06], "O9": [0.05, -0.05], "O19": [0.06, -0.06], "O20": [0.06, -0.06], "O21": [0.05, -0.05], "O22": [0.06, -0.06], "O23": [0.05, -0.05], "O24": [0.06, -0.06], "O25": [0.06, -0.06], "O26": [0.06, -0.06], "O27": [0.06, -0.06]}, "list_of_orders": [{"order": "the ground state's order (spins opposed in all of the Fe1–Fe2 pairs at 5.31 Å, all of the Fe3–Fe3 pairs at 5.34 Å and all of the Fe1–Fe3 pairs at 5.55 Å)", "energy_meV_per_magnetic_atom": -3.8}, {"order": "spins opposed in none of the Fe1–Fe2 pairs at 5.31 Å, none of the Fe3–Fe3 pairs at 5.34 Å and all of the Fe1–Fe3 pairs at 5.55 Å", "energy_meV_per_magnetic_atom": -3.2}, {"order": "spins opposed in half of the Fe1–Fe2 pairs at 5.31 Å, all of the Fe3–Fe3 pairs at 5.34 Å and all of the Fe1–Fe3 pairs at 5.55 Å", "energy_meV_per_magnetic_atom": -2.8}, {"order": "parallel spins", "energy_meV_per_magnetic_atom": 0}]}, "structure": {"cell": {"a": 13.205, "b": 19.171, "c": 9.456, "beta": 126.96}, "sites": [["Fe", "4a", 0, 0.0786, 0], ["Fe", "4a", 0.0022, 0.4108, 0.0027], ["Fe", "4a", 0.4811, 0.2564, 0.9662], ["P", "4a", 0.1295, 0.1949, 0.3043], ["P", "4a", 0.131, 0.1365, 0.8134], ["P", "4a", 0.1442, 0.4728, 0.8358], ["P", "4a", 0.2245, 0.3552, 0.708], ["P", "4a", 0.2522, 0.3136, 0.256], ["P", "4a", 0.266, 0.0206, 0.7769], ["P", "4a", 0.3479, 0.1379, 0.6556], ["P", "4a", 0.352, 0.1989, 0.1529], ["P", "4a", 0.3627, 0.469, 0.6765], ["O", "4a", 0.0184, 0.2132, 0.3006], ["O", "4a", 0.0314, 0.1084, 0.8261], ["O", "4a", 0.0477, 0.4644, 0.8683], ["O", "4a", 0.0883, 0.1688, 0.6427], ["O", "4a", 0.1004, 0.1622, 0.1405], ["O", "4a", 0.1265, 0.4691, 0.2187], ["O", "4a", 0.1294, 0.3073, 0.565], ["O", "4a", 0.1329, 0.3365, 0.0843], ["O", "4a", 0.1511, 0.0141, 0.1232], ["O", "4a", 0.1523, 0.401, 0.761], ["O", "4a", 0.2168, 0.1435, 0.4647], ["O", "4a", 0.2163, 0.1912, 0.9675], ["O", "4a", 0.2209, 0.26, 0.3548], ["O", "4a", 0.232, 0.0772, 0.8652], ["O", "4a", 0.2622, 0.4079, 0.6158], ["O", "4a", 0.2813, 0.4763, 0.021], ["O", "4a", 0.3329, 0.0625, 0.709], ["O", "4a", 0.3348, 0.2712, 0.2159], ["O", "4a", 0.3383, 0.3672, 0.3875], ["O", "4a", 0.3399, 0.3254, 0.8723], ["O", "4a", 0.3546, 0.1903, 0.7773], ["O", "4a", 0.3654, 0.0225, 0.4297], ["O", "4a", 0.3743, 0.1428, 0.2775], ["O", "4a", 0.3958, 0.5013, 0.3451], ["O", "4a", 0.4514, 0.21, 0.1268], ["O", "4a", 0.4544, 0.1377, 0.6417], ["O", "4a", 0.4718, 0.4462, 0.6792]], "relaxed_in": "r²SCAN+U (U = 2.5 eV on Fe)", "starting_structure": "a measured one from the Crystallography Open Database"}, "ground_state": {"method": "r²SCAN+U", "program": "dft", "energy_above_hull_meV_per_atom": 0}, "notes_on_the_results": {"notes": ["By their coarse meshes of k-points, the list's energies can be several meV off.", "Spins are opposed in all of the Fe1–Fe2 pairs at 5.31 Å and in all of the Fe3–Fe3 pairs at 5.34 Å. The spins form alternating (001) layers, 3.8 Å apart.", "This is the lowest state found from 29 collinear starts. The list's distances and energies, per Fe, are from rougher runs with fewer k-points, on the structure relaxed from parallel spins. With the full k-points, and relaxed only where that promised a gain, this state lies 3.8 meV per Fe below parallel spins. Relaxing this order promised next to no gain, so its structure is the one to which the parallel start relaxed. The list leaves out further states, from −2.8 up."]}}